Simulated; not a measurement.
{"step": "HF* → F* + H*", "face": "Pt(111)", "about": "Part of a network of reactions for the thermal atomic layer deposition of Pt on itself. The slab was cut from the crystal at rev-vdW-DF2's lattice (a = 3.954 Å), and is 6.8 Å thick, with its lowest 50% of atoms held. In rev-vdW-DF2's tests of this slab with Cl, CO and an adatom, a finer k-mesh than the energies' moved an energy of adsorption by up to 0.02 eV (1.5%), a wider cell (where the site was the same) by 0.03 eV (1.7%), and more held layers by 0.04 eV (2.7%), where the percentages are of those energies' mean size.", "method": "Plane-wave PAW DFT in our DFT code. rev-vdW-DF2 made the structures and vibrations, from starts that learned potentials proposed, and r²SCAN+rVV10, optB88-vdW and RPBE are single points on those structures. optB88-vdW is close kin to rev-vdW-DF2, so their agreement shows little, and RPBE has no dispersion, so it binds large fragments too weakly. A star marks what is adsorbed. Each fragment is alone in its cell on a clean face, where a film that grows is crowded and rough. Energies are electronic, with no zero-point energy unless they say so. The slab is Pt76, with its lowest 38 atoms held, in a cell of 1.29 nm² by 22.5 Å, with a dipole correction. Its k-mesh is 2×2 shifted for structures and 3×3 shifted for energies, which are extrapolated from a Gaussian smearing of 0.2 eV. Each energy had a search for lower electronic states. rev-vdW-DF2's also tested for a magnet, and the other methods have spin only where it found one. Wavenumbers are with the slab held still, so by the reduced mass the stretch of a bond to one of its atoms is too low, by up to about half where that atom is much the lighter. Reactants and products are each at their lowest found, and apart, from runs that aren't among those timed here. Free molecules and solids were relaxed in rev-vdW-DF2 too, in cells and meshes of their own, and each method has one cutoff for them and the slab. Atoms count as bonded within 1.22 times the sum of their covalent radii plus 0.1 Å, and hollows of different stacking aren't told apart.", "search": "The learned potential PET-MAD began 18 scans and 40 guesses with the bonds half made, and refined the lowest, which it also tried at 24 other places. Another learned potential climbed from 32 copies of the lowest tops. DFT tried 2 of the lowest paths, and a lower one may exist. Moves between sites and conformers are taken to be faster than the step. One calculator jumped between all these structures, which is the likely cause of any warning on its trajectory's energy.", "known_errors": ["Against 15 barriers of small molecules on Ru, Rh, Ir and NiAl, derived from measurements (three are those of functionals that match molecular beams, one of them RPBE), the mean absolute error was 0.41 eV (46% of the mean size) in rev-vdW-DF2, 0.50 (55%) in r²SCAN+rVV10, 0.35 (39%) in optB88-vdW and 0.16 (18%) in RPBE. On average rev-vdW-DF2 put the 7 from the gas 0.56 eV (77%) too low, the 5 splittings on the surface 0.29 eV (31%) too low and the 3 recombinations 0.28 eV (22%) too high. In rev-vdW-DF2, 29 differences between them of over 0.2 eV (0.87 on average) were 58% off, and 86% had the right sign. So rev-vdW-DF2 missed our pass mark (0.2 eV and 25%, with differences under 50% off and 85% right in sign). RPBE met it. Trends between faces are barely tested. No measured case had a halogen, a precursor or a large ligand, or was on Mo or a silicide.", "A random 162 steps were searched again on PET-MAD alone, about three times as hard and from another seed. In rev-vdW-DF2 its top was over 0.1 eV lower (about 14% of a typical barrier) in 24, and that much higher in 11. Only 10 of the lower ones were converged saddles that lead to the products, and those were at most 0.5 eV lower.", "As a test of the program alone, VASP made r²SCAN+rVV10 single points on the same structures for 1099 steps of smaller fragments without spin. Its barriers differed from our DFT code's by a mean 0.004 eV (0.6% of their mean size), and by at most 0.03."], "outcome": "The top is a saddle that was converged on DFT's forces, with a negative curvature along its mode. DFT relaxations from its two sides gave the structures before and after it. Those could stop at 0.05 eV/Å, so either may be a shelf and no true minimum.", "top_above_the_reactants_eV": {"rev-vdW-DF2": 0.75, "r²SCAN+rVV10": 0.68, "optB88-vdW": 0.77, "RPBE": 1.02, "range": "0.34 eV, 42% of their mean size (0.09 eV without RPBE)"}, "top_above_the_free_molecule_eV": {"rev-vdW-DF2": 0.58, "r²SCAN+rVV10": 0.44, "optB88-vdW": 0.58, "RPBE": 0.99, "range": "0.55 eV, 85% of their mean size (0.14 eV without RPBE)", "signs": "agree"}, "reaction_energy_eV": {"rev-vdW-DF2": 0.49, "r²SCAN+rVV10": 0.3, "optB88-vdW": 0.53, "RPBE": 0.74, "range": "0.44 eV, 85% of their mean size (0.23 eV without RPBE)", "signs": "agree"}, "rates": {"about": "By transition-state theory, at kT/h over the highest in free energy of the top and the two sides, with no tunnelling, diffusion or count of equivalent paths. Where two fragments meet, a constant is per site, and is to be multiplied by both coverages. The adsorbate's atoms vibrate harmonically on a rigid slab, with imaginary modes and those under 50 cm⁻¹ raised to that, which understates the entropy of what is loosely bound.", "°C": [200, 300, 400], "forward": {"rev-vdW-DF2_zero_point_change_to_the_top_eV": -0.08, "rev-vdW-DF2_prefactor_over_the_top_at_300_°C_per_s": "4.4e+10", "log10_rate_constant_per_s": {"rev-vdW-DF2": [3.5, 4.7, 5.6], "r²SCAN+rVV10": [4.3, 5.4, 6.1], "optB88-vdW": [3.4, 4.6, 5.4], "RPBE": [0.8, 2.4, 3.6], "range": [3.5, 3.0, 2.5], "range_without_RPBE": [0.9, 0.8, 0.7]}}, "backward": {"rev-vdW-DF2_zero_point_change_to_the_top_eV": -0.01, "rev-vdW-DF2_prefactor_over_the_top_at_300_°C_per_s": "3.6e+12", "log10_rate_constant_per_s": {"rev-vdW-DF2": [9.8, 10.3, 10.6], "r²SCAN+rVV10": [8.5, 9.3, 9.8], "optB88-vdW": [10.1, 10.5, 10.8], "RPBE": [9.7, 10.2, 10.6], "range": [1.6, 1.2, 1.0], "range_without_RPBE": [1.6, 1.2, 1.0]}}, "from_the_gas": {"about": "Of an ideal gas that is trapped at every collision, and then either leaves or takes this step, on 15 sites a nm².", "collisions_per_site_and_s_at_10_Pa": [18000.0, 16000.0, 15000.0], "log10_chance_per_collision": {"rev-vdW-DF2": [-7.8, -6.8, -6.1], "r²SCAN+rVV10": [-6.3, -5.6, -5.1], "optB88-vdW": [-7.8, -6.8, -6.1], "RPBE": [-12.2, -10.4, -9.2], "range": [5.9, 4.8, 4.1], "range_without_RPBE": [1.5, 1.2, 1.0]}}}, "in_rev-vdW-DF2": {"apart": {"HF*": "no bond to the slab", "F*": "F to 1 Pt", "H*": "H to 3 Pt"}, "along_the_path": {"before": {"eV_against_the_top_on_the_structures_mesh": -0.77, "parting_F1–H2_Å": 0.95, "bonded": "no bond to the slab"}, "top": {"eV_against_the_top_on_the_structures_mesh": 0.0, "parting_F1–H2_Å": 1.5, "bonded": "F to 1 Pt; H to 1 Pt"}, "after": {"eV_against_the_top_on_the_structures_mesh": -0.26, "parting_F1–H2_Å": 2.98, "bonded": "F to 1 Pt; H to 1 Pt"}}, "at_the_top": {"bonds_to_the_slab_Å": {"F1–Pt(s)": [2.1], "H2–Pt(s)": [1.65]}, "bader_charge_e": -0.3, "bader_charges_e": {"F1": -0.57, "H2": 0.26}, "work_function_eV": {"clean": 5.95, "with_it": 6.2}, "d_band_centre_of_the_bonded_atoms_when_clean_eV": -2.18, "largest_move_of_a_slab_atom_Å": 0.11, "wavenumbers_cm-1": "433i 96 275 435 531 1414", "structure_Å": "F1 0.00 0.00 2.06; H2 -1.09 -0.84 1.47; Pt(s) 0.54 0.28 0.04; Pt(s) -1.77 -1.41 0.08"}}, "notes": ["No barrier was sought between the gas and its adsorbed state."], "run_times": ["a search for a fragment's poses with the learned potential PET-MAD (78 atoms): 161 s on 16 vCPUs (Intel Xeon).", "a search for a step's saddles with the learned potential PET-MAD (78 atoms): 930 s on 16 vCPUs (Intel Xeon).", "rev-vdW-DF2 search for a saddle and its ends in our DFT code, with the learned potential PET-MAD choosing the steps (78 atoms): 1,128 s on 16 vCPUs (AMD EPYC).", "rev-vdW-DF2 relaxation of a slab in our DFT code (76 atoms): 85 s on 16 vCPUs (Intel Xeon).", "rev-vdW-DF2 single point on a slab in our DFT code, with a search for lower electronic states, 3 runs (76 to 78 atoms): 46 to 486 s each on 16 vCPUs (AMD EPYC, Intel Xeon).", "r²SCAN+rVV10 single point on a slab in our DFT code, with a search for lower electronic states, 2 runs (76 to 78 atoms): 208 to 972 s each on 16 vCPUs (AMD EPYC, Intel Xeon).", "optB88-vdW single point on a slab in our DFT code, with a search for lower electronic states, 2 runs (76 to 78 atoms): 71 to 196 s each on 16 vCPUs (AMD EPYC, Intel Xeon).", "RPBE single point on a slab in our DFT code, with a search for lower electronic states, 2 runs (76 to 78 atoms): 78 to 121 s each on 16 vCPUs (AMD EPYC, Intel Xeon).", "searches for saddles and their ends with a learned potential, and not DFT (78 atoms): 12 s on one shared H100.", "rev-vdW-DF2 force constants of an adsorbate by finite differences in our DFT code (78 atoms): 351 s on 16 vCPUs (AMD EPYC)."]}